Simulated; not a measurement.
{"film": "amorphous In–Ga–Zn oxide (In:Ga:Zn = 3:1:1)", "defect": "an oxygen vacancy", "series": "Oxygen vacancies in amorphous In–Ga–Zn oxide (In:Ga:Zn = 3:1:1), from site to site", "method": "Plane-wave PAW DFT in our DFT code, at the one k-point (¼, ¼, ¼) and at the film's own fixed lattice. r²SCAN found the structures, with the middle of a smooth cutoff at 330 eV in the searches and then at 540 eV. HSE06, DD-PBE0 and HISS are single points at those structures, at 510 eV. DD-PBE0 has 1/ε∞ = 0.26 of exact exchange, by the film's calculated ε∞, and HISS is a double range-separated hybrid. An even number of electrons was relaxed without spin, and then tested for a lower magnetic state in r²SCAN, but in the hybrids only at saddles with a narrow gap. \"HSE06, relaxed\" is no single point, but has each structure converged again in HSE06. At each charge DFT relaxed starting structures about the site, and for a full shell that stayed there a learned potential proposed more. The lowest form at the site was taken, which needn't be the lowest in the cell. Where hops were searched, it then settled, step by step, into any lower minimum that it reaches with its electrons kept, either over less than 0.2 eV or, if that minimum is no hop away, by a way no higher than its lowest hop. Values are for the settled form unless they say otherwise. A vacancy lies at that O site of the perfect film which is left over when all O are matched to those by the least movement, so it can move while trapped electrons stay on some of the same metals. An ionised one often settles at another site, and its main level then includes that move. Annealing, which wasn't done, would let an ionised one find lower sites and the glass close up further about it, and so raise its levels. A formation energy has the Fermi level at the conduction edge, counts O from ½O₂ and H from ½H₂ at rest, and has Kumagai and Oba's correction for a charge's images. A level (q/q′) is the Fermi level at which those charges tie. Levels are counted from the same method's conduction edge in the perfect cell, with its atoms at rest, so a negative one is in the gap and a positive one in the band. That edge is at Γ, from a 2×2×2 mesh. Electrons that spread over more than a quarter of the atoms are the band's, and give no value. Atoms' shares and charges, lengths and harmonic wavenumbers are r²SCAN's. A free energy adds the ideal gas and three modes for each atom that comes or goes, and no other change in the film's vibrations or edges. To see whether the glass itself had relaxed, each full shell's form was undone, with any missing O put back in the best of up to 25 holes. A form one hop away wasn't, and may include such a gain. It's the end of one of the lowest few hops, and others may end lower. In, Ga and Zn count as bonded to O within 2.65, 2.35 and 2.5 Å, and to H within 2.45, 2.2 and 2.25. A bond to O is broken or made if it passes that by 0.15 Å on both sides. Coordinates are in Å from the O, the vacant site, the H or the middle of two H.", "film's_making": "The film is modelled by 8 cubic, periodic and stoichiometric cells of 168 atoms, with no surface and no hydrogen of their own. A learned potential cooled each from a melt, at 10 K/ps from 1,900 to 700 K, at no pressure. r²SCAN relaxed the cells to zero pressure, though a cube keeps a shear stress of about 1 GPa, and aged them: it put a vacancy (neutral, and +2) or a proton at each O, or a hydride beside each metal atom, relaxed, undid that and relaxed again, and kept any form that was over 0.04 eV lower with no O–O or metal–metal bond. A wider search can still find lower ones. A sputtered or ALD film isn't made so, and its structure may differ.", "known_errors": "At 34 sites r²SCAN's search was repeated with twice the effort and another seed. Of their 60 forms, 49 kept their energy within 0.05 eV. Seven came out lower, by up to 0.4 eV (about 30% of r²SCAN's gap), and four higher, by up to 0.75. Forms in five compositions were relaxed again in cells eight times as large, in r²SCAN at the lower cutoff and with no new search. Some bare vacancies then gave their electrons to the band, and fell by 0.4 to 1.5 eV (30% of r²SCAN's gap or more), so the small cell can hold forms that a film wouldn't. They were all three neutral ones whose filled level lay within 0.3 eV of the conduction edge, three of 13 from there to 0.7, and seven of nine at +1 within 0.6, but none of 13 deeper forms. With electrons kept at the defect, 39 levels moved by 0.05 eV (root mean square; 4% of that gap), and 81 formation energies by 0.06, but 20 others, in which more than five atoms move over 0.5 Å, by 0.18 (15%). At the same structures, 16 r²SCAN levels differed in VASP by 0.04 eV, and 40 formation energies by 0.07 (root mean squares; 3 and 5% of the gap). From each method's conduction edge, 29 levels lay on average 0.57 eV higher in r²SCAN than in the RPA with G₀W₀'s edge, and 0.40 higher in HSE06 (19 and 14% of G₀W₀'s gap). DD-PBE0's and HISS's differed from the RPA's by 2 and 5% of it (root mean squares), though their gaps are 17% wider. Where the ionised vacancy barely stays at its site, how far it settles depends on the search. ", "lab_check": "We found no measured thermodynamic level or formation energy of this defect in an amorphous film, so those and their trends with composition are unchecked. In crystalline ZnO, each method makes the vacancy deep, with no stable +1 charge, as is observed. Its filled level's depth there was 32% (1.0 eV) less than its absorption peak's energy in HSE06, which misses our bar of 0.8 eV, and 9 to 11% less in DD-PBE0 and HISS. With no bar set, 53 neutral vacancies' filled levels in amorphous InGaZnO₄ were compared with the mean optical depths of states in two sorts of transistor, which were put down to vacancies only by comparison with DFT. On average HSE06's were 17 and 31% too shallow, DD-PBE0's 36 and 13% too deep, and HISS's within 15%. HSE06's gap of amorphous InGaZnO₄ is 21% under measured ones, and DD-PBE0's and HISS's are 8 to 9% over.", "cell": {"atoms": "In42 Ga14 Zn14 O98", "side_Å": 12.91, "film's_density_g/cm³": 6.27}, "site": "cell 7, site 124 (In2Zn2), an O that was chosen at random, apart from its cell's others", "that_O_in_the_perfect_film": {"its_metals_(and_how_many_O_each_has)": "Zn at 1.99 Å (4 O), Zn at 2.05 Å (4 O), In at 2.10 Å (5 O), In at 2.14 Å (6 O)", "Bader_charge_e": -1.27, "electron's_potential_energy_over_the_mean_at_O_eV": 0.13, "atoms_within_3.5_Å_xyz": "O 0.00 0.00 0.00; Zn -1.72 -0.06 -1.00; Zn 0.97 -1.81 -0.02; In -0.76 -0.26 1.94; In 1.08 1.43 -1.16; O -2.37 -1.14 0.70; O 0.45 -1.98 1.87; O 1.76 1.94 0.89; O -0.02 0.44 -2.79; O 0.12 -2.54 -1.56; O -1.48 2.39 1.05; Zn 2.91 0.25 1.24; O 2.98 -1.40 0.05; O -2.65 1.60 -1.46; O 2.59 0.27 -2.23; O -0.23 2.98 -1.79"}, "cell's_gap_eV": {"r²SCAN": 1.14, "HSE06": 2.19, "DD-PBE0": 2.97, "HISS": 3.07, "HSE06, relaxed": 2.24}, "calculated_static_permittivity_in_the_correction": 13.9, "charges": [{"charge": "+2", "starting_structures": "30", "film's_change": {"furthest_move": "O by 1.15 Å", "move_over_0.5_Å": "3 O, 3 Zn and 2 In", "bonds_broken": "4 In–O and 2 Zn–O", "bonds_made": "3 In–O and 5 Zn–O"}, "atoms_within_3.5_Å_xyz": "O 1.03 1.07 0.83; In -0.69 -0.06 1.84; In 1.10 1.40 -1.24; O -2.09 -0.93 0.46; Zn 1.19 -2.27 0.13; O 0.44 -1.87 1.85; O 0.01 0.37 -2.76; O 0.06 -2.50 -1.43; O -1.47 2.29 1.08; Zn -2.61 -0.14 -1.33; Zn 2.81 0.13 1.33; O 3.02 -1.43 0.08; In -1.89 -2.85 -0.52; O -0.22 2.96 -1.79", "formation_energy_eV": {"r²SCAN": 2.43, "HSE06": 2.69, "DD-PBE0": 3.42, "HISS": 3.97, "HSE06, relaxed": 2.75}, "of_which_the_images'_correction_in_r²SCAN_eV": 0.33, "a_lower_form_one_hop_away": {"hop": "the vacancy moves", "barrier_in_r²SCAN_eV": 0.77, "formation_energy_eV": {"r²SCAN": 1.66, "HSE06": 1.72, "DD-PBE0": 2.41, "HISS": 2.65, "HSE06, relaxed": 1.78}}}, {"charge": "+1", "starting_structures": "5, of which 5 gave electrons to the conduction band", "no_form": "r²SCAN found none here, and the hybrids weren't tried."}, {"charge": "0", "starting_structures": "39, of which 24 gave electrons to the conduction band", "trapped_electrons": {"of_the_highest_filled_level": "In with 5 O has 17% (and gains 0.51 e), In with 4 O has 15% (and gains 0.51 e)", "closest_of_those_metals": "In–In at 3.15 Å, against 3.99 in the perfect film"}, "film's_change": {"furthest_move": "O by 0.90 Å", "move_over_0.5_Å": "2 O, 2 Zn and 2 In", "bonds_broken": "2 In–O, 2 Ga–O and 2 Zn–O", "bonds_made": "2 In–O and 2 Zn–O"}, "atoms_within_3.5_Å_xyz": "In 0.75 1.11 -0.91; In -0.72 -0.11 1.60; Zn -1.88 -0.25 -1.38; Zn 1.07 -2.26 0.22; O -2.28 -1.15 0.40; O -0.21 0.21 -2.70; O 0.46 -1.89 2.00; O 1.75 2.06 0.83; O -0.12 -2.61 -1.27; O -1.45 2.37 1.01; Zn 2.91 0.35 1.22; O 2.51 0.60 -1.99; O 2.98 -1.36 0.14; O -0.15 2.81 -1.76; O -2.63 1.54 -1.55", "trapped_electrons'_Kohn–Sham_level_eV": {"r²SCAN": -0.44, "HSE06": -0.93, "DD-PBE0": -1.64, "HISS": -1.36, "HSE06, relaxed": -1.13}, "formation_energy_eV": {"r²SCAN": 3.54, "HSE06": 3.32, "DD-PBE0": 3.36, "HISS": 3.79, "HSE06, relaxed": 3.32}}], "level_(+2/0)_from_the_conduction_edge_eV": {"r²SCAN": 0.55, "HSE06": 0.31, "DD-PBE0": -0.03, "HISS": -0.09, "HSE06, relaxed": 0.28}, "that_level_with_the_lower_forms_one_hop_away_eV": {"r²SCAN": 0.94, "HSE06": 0.8, "DD-PBE0": 0.47, "HISS": 0.57, "HSE06, relaxed": 0.77}, "stable_charge_at_the_conduction_edge,_before_any_hop": {"r²SCAN": "+2", "HSE06": "+2", "DD-PBE0": "0", "HISS": "0", "HSE06, relaxed": "+2"}, "those_methods_agree_on_it": false, "notes": ["At charge +2, the film doesn't go back once the defect is undone, but in r²SCAN stays 0.28 eV over where it began.", "At charge 0, r²SCAN's search found a way under 0.2 eV high on which it gives electrons to the conduction band.", "At charge 0, the film doesn't go back once the defect is undone, but in r²SCAN stays 0.06 eV over where it began.", "In DD-PBE0 and HISS, the other charge is the stable one after that hop."], "note_on_the_runs": "A run of rough relaxations has up to four, with the time of all and the steps of the longest.", "run_times": ["rough r²SCAN relaxations of a search, in our DFT code, 43 runs (167 to 168 atoms): 50 to 649 s each on 8 vCPUs (AMD EPYC, Intel Xeon).", "relaxations with a learned potential, and not DFT, 2 runs (167 atoms): 5 to 7 s each on one shared H100.", "r²SCAN relaxation and single point, in our DFT code, 4 runs (167 to 168 atoms): 203 to 343 s each on 8 vCPUs (AMD EPYC).", "single points in HSE06, DD-PBE0, HISS, with the search for lower states, in our DFT code, 3 runs (167 to 168 atoms): 38 to 40 s each on one H200.", "HSE06 relaxation and single point, in our DFT code, 3 runs (167 to 168 atoms): 25 to 31 s each on one H200.", "rough r²SCAN relaxations of a search, in our DFT code, 2 runs (167 atoms): 300 to 372 s each on 4 vCPUs (AMD EPYC, Intel Xeon).", "the molecule O₂ in each method, in our DFT code (2 atoms): 46 s on one H200.", "r²SCAN force constants by finite differences, in our DFT code (168 atoms): 258 s on 8 vCPUs (AMD EPYC).", "r²SCAN relaxation and single point, in our DFT code (168 atoms): 13 s on one H200.", "single points in r²SCAN, HSE06, DD-PBE0, HISS, with the search for lower states, in our DFT code (168 atoms): 127 s on one H200.", "single points in HSE06, with the search for lower states, in our DFT code (168 atoms): 43 s on one H200."]}